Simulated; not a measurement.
{"formula": "YAuSn", "space_group": "P6_3mc", "property": "electron–phonon coupling and superconductivity", "method": {"name": "Harmonic phonons and their coupling to the electrons by linear response in PBEsol, with spin–orbit coupling, and then the isotropic Eliashberg equations, with an assumed μ* of 0.13, the conventional value (arXiv:cond-mat/9604124), which we take at the phonons' root mean square energy", "program": "dft", "known_error": "In our tests on 11 heavy superconductors it gave 0.4 to 3.4 times the measured transition temperatures, and typically 0.8 times."}, "notes": ["The mesh of phonons stands for a supercell 14 Å wide. The electrons' smearing of 0.4 eV, with which the phonons were calculated, can hide a weak charge-density wave. For the sums over the Fermi surface, the phonons and their coupling were interpolated onto a much denser mesh.", "A transition temperature of zero means that none was found down to 0.1 K.", "It's in PBEsol since we don't run r²SCAN's linear response with spin–orbit coupling.", "The remaining notes are on the crystal's structure and ground state.", "A real form can lie above another if it is made at high pressure or temperature. DFT can also misrank two forms, as r²SCAN puts rutile above anatase, and hcp Co above bcc."], "caution": "Some of these results are doubtful; see the notes after them.", "structure": {"cell": {"a": 4.669, "c": 7.481}, "sites": [["Y", "2a", 0, 0, 0], ["Au", "2b", "1/3", "2/3", 0.1712], ["Sn", "2b", "1/3", "2/3", 0.775]], "relaxed_in": "r²SCAN", "starting_structure": "a measured one from the Crystallography Open Database"}, "values": {"electron_phonon_coupling_lambda": 0.11, "lambda_by_the_element_that_moves": {"Y": 0.03, "Au": 0.05, "Sn": 0.03}, "three_lowest_branches_share_of_lambda_percent": 27, "most_strongly_coupled_share_of_the_zone_that_gives_half_of_lambda_percent": 17, "superconducting_temperature_K": 0.0, "superconducting_temperature_at_other_mu_star_K": {"0.10": 0, "0.16": 0}, "superconducting_temperature_anisotropic_K": 0.0, "sommerfeld_coefficient_with_phonon_enhancement_mJ_per_K2_per_mol_of_formula_units": 1.3, "states_of_both_spins_at_fermi_level_per_eV_per_atom": 0.16, "plasma_energy_eV": 1.7, "root_mean_square_fermi_speed_1e6_m_per_s": 0.4, "coupling_weighted_logarithmic_mean_phonon_energy_meV": 11, "coupling_weighted_root_mean_square_phonon_energy_meV": 13, "lambda_times_mean_square_phonon_energy_meV2": 19, "phonon_energy_below_which_half_of_lambda_lies_meV": 10, "highest_phonon_energy_meV": 23}, "ground_state": {"method": "r²SCAN", "program": "dft", "energy_above_hull_meV_per_atom": 51, "magnetic_order": "none"}, "notes_on_the_results": {"notes": ["The values aren't for the structure given, but for the one to which it relaxes again in PBEsol without spin–orbit coupling, where its volume is 3.2% smaller.", "With an eighth of the points on the mesh for the Fermi surface, λ comes out 2% higher. The full mesh's density of states is within 3% of the converged one. The phonons' own mesh wasn't refined. At q = (0.5, 0, 0) and q = (0.5, 0, 0.5) in the reciprocal axes of the cell that is given, where a distortion would double the primitive cell, the phonons are merely interpolated, so an instability there could be missed.", "The remaining notes are on the crystal's structure and ground state.", "The crystal lies 51 meV per atom above another structure of this formula, one built by analogy with a form of HoAuSn, in space group F-43m."]}, "run_times": {"this_property": ["PBEsol single point, 2 runs (6 atoms): 6 s (75 k-points) and 8 s (847 k-points) on 4 vCPUs (AMD EPYC).", "PBEsol relaxation (6 atoms, 320 k-points, 6 steps): 14 s on 4 vCPUs (AMD EPYC).", "PBEsol+SOC DFPT electron–phonon coupling with its ground state, Boltzmann resistivity and Eliashberg equations (6 atoms, 144 k-points, 18-point q-mesh, 3,888-point fine k- and q-mesh): 17 min on 60 vCPUs (Intel Xeon).", "Together these used 18 vCPU-hours."]}}